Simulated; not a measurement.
{"series": "Responses to fields and strains: HfO2 with 2n Sc on cation sites and n anion vacancies, in a cell of 32 formula units, as a (001) film at +2% strain", "what_changes": "the number n", "about": "These values are gathered from the members' own records, and the series may have further members that aren't given here. A pair of members is compared in the methods that have both. The methods disagree on it if two put it in opposite orders, each by more than any stated margin, and it's otherwise too close to tell if one is within that margin. Signs are counted likewise. A percentage is null where the mean size is within the margin. Agreement between methods doesn't show that they're right.", "quantities": [{"quantity": "the polar phase's static permittivity normal to the film", "methods_and_checks": ["DFT, for one domain at 0 K, from structures that the learned potential PET-MAD proposed. Each functional has its own relaxations. Against measurements, the static permittivity of stress-free cells in r²SCAN+rVV10 had errors of −31 to +145% (8 values) in HfO2 and its alloys and −11 to +27% (6 values) in ZrO2 and its alloys."], "members": [{"member": "n = 0 (Hf32O64)", "r²SCAN+rVV10": 23.1, "r²SCAN": 24.3, "PBEsol": 24.2, "LDA": 22.4}, {"member": "n = 1 (Hf30Sc2O63)", "r²SCAN+rVV10": 23.5, "r²SCAN": 24.7, "PBEsol": 24.6, "LDA": 22.8}, {"member": "n = 2 (Hf28Sc4O62)", "r²SCAN+rVV10": 26.3, "r²SCAN": 29.5, "PBEsol": 27.6, "LDA": 24.6}], "agreement": {"margin": 0.2, "all methods": {"on_each_member's_sign": {"agree": 3, "disagree": 0}, "on_each_pair's_order": {"agree": 3, "disagree": 0}}, "r²SCAN against r²SCAN+rVV10": {"on_each_member's_sign": {"agree": 3, "disagree": 0}, "on_each_pair's_order": {"agree": 3, "disagree": 0}, "mean_difference": 1.87, "mean_absolute_difference_as_percent_of_the_mean_size": 7.7, "mean_absolute_difference_in_changes_between_members_as_percent_of_their_mean_size": 62.5}, "PBEsol against r²SCAN+rVV10": {"on_each_member's_sign": {"agree": 3, "disagree": 0}, "on_each_pair's_order": {"agree": 3, "disagree": 0}, "mean_difference": 1.17, "mean_absolute_difference_as_percent_of_the_mean_size": 4.8, "mean_absolute_difference_in_changes_between_members_as_percent_of_their_mean_size": 6.3}, "LDA against r²SCAN+rVV10": {"on_each_member's_sign": {"agree": 3, "disagree": 0}, "on_each_pair's_order": {"agree": 3, "disagree": 0}, "mean_difference": -1.03, "mean_absolute_difference_as_percent_of_the_mean_size": 4.3, "mean_absolute_difference_in_changes_between_members_as_percent_of_their_mean_size": 31.3}}}, {"quantity": "the polar phase's e33, in C/m²", "methods_and_checks": ["DFT, for one domain at 0 K, from structures that the learned potential PET-MAD proposed. Each functional has its own relaxations. Signs are for an axis along the polarisation, as counted from the fluorite structure. This quantity wasn't checked against measurements in HfO2 or ZrO2."], "members": [{"member": "n = 0 (Hf32O64)", "r²SCAN+rVV10": -2.03, "r²SCAN": -2.03, "PBEsol": -1.98, "LDA": -2.03}, {"member": "n = 1 (Hf30Sc2O63)", "r²SCAN+rVV10": -1.88, "r²SCAN": -1.9, "PBEsol": -1.84, "LDA": -1.87}, {"member": "n = 2 (Hf28Sc4O62)", "r²SCAN": -1.53, "PBEsol": -1.37, "LDA": -1.44}]}, {"quantity": "the polar phase's d33 with its plane clamped, in pm/V", "methods_and_checks": ["DFT, for one domain at 0 K, from structures that the learned potential PET-MAD proposed. Each functional has its own relaxations. Signs are for an axis along the polarisation, as counted from the fluorite structure. This quantity wasn't checked against measurements in HfO2 or ZrO2."], "members": [{"member": "n = 0 (Hf32O64)", "r²SCAN+rVV10": -5.47, "r²SCAN": -5.44, "PBEsol": -5.57, "LDA": -5.54}, {"member": "n = 1 (Hf30Sc2O63)", "r²SCAN+rVV10": -5.1, "r²SCAN": -5.2, "PBEsol": -5.26, "LDA": -5.15}, {"member": "n = 2 (Hf28Sc4O62)", "r²SCAN": -4.28, "PBEsol": -4.01, "LDA": -4.02}]}, {"quantity": "the monoclinic phase's static permittivity normal to the film, with its long axis (when stress-free) in the film's plane and its twofold axis in the film's plane", "methods_and_checks": ["DFT, for one domain at 0 K, from structures that the learned potential PET-MAD proposed. Each functional has its own relaxations. Against measurements, the static permittivity of stress-free cells in r²SCAN+rVV10 had errors of −31 to +145% (8 values) in HfO2 and its alloys and −11 to +27% (6 values) in ZrO2 and its alloys."], "members": [{"member": "n = 0 (Hf32O64)", "r²SCAN+rVV10": 19.7, "r²SCAN": 20.2, "PBEsol": 20.9, "LDA": 20.0}, {"member": "n = 1 (Hf30Sc2O63)", "r²SCAN+rVV10": 19.1, "r²SCAN": 19.6, "PBEsol": 20.3, "LDA": 19.4}, {"member": "n = 2 (Hf28Sc4O62)", "r²SCAN+rVV10": 18.4, "r²SCAN": 18.8, "PBEsol": 19.5, "LDA": 18.6}], "agreement": {"margin": 0.2, "all methods": {"on_each_member's_sign": {"agree": 3, "disagree": 0}, "on_each_pair's_order": {"agree": 3, "disagree": 0}}, "r²SCAN against r²SCAN+rVV10": {"on_each_member's_sign": {"agree": 3, "disagree": 0}, "on_each_pair's_order": {"agree": 3, "disagree": 0}, "mean_difference": 0.467, "mean_absolute_difference_as_percent_of_the_mean_size": 2.4, "mean_absolute_difference_in_changes_between_members_as_percent_of_their_mean_size": 7.7}, "PBEsol against r²SCAN+rVV10": {"on_each_member's_sign": {"agree": 3, "disagree": 0}, "on_each_pair's_order": {"agree": 3, "disagree": 0}, "mean_difference": 1.17, "mean_absolute_difference_as_percent_of_the_mean_size": 6.1, "mean_absolute_difference_in_changes_between_members_as_percent_of_their_mean_size": 7.7}, "LDA against r²SCAN+rVV10": {"on_each_member's_sign": {"agree": 3, "disagree": 0}, "on_each_pair's_order": {"agree": 3, "disagree": 0}, "mean_difference": 0.267, "mean_absolute_difference_as_percent_of_the_mean_size": 1.4, "mean_absolute_difference_in_changes_between_members_as_percent_of_their_mean_size": 7.7}}}]}